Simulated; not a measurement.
{"formula": "Sr2ScRh4Sn3", "space_group": "P-4m2", "property": "Mössbauer parameters", "of": {"nucleus": "119Sn"}, "method": {"name": "r²SCAN", "program": "dft", "known_error": "In our tests its isomer shifts missed 27 measured ones by 0.12 mm/s on average, and its splittings were typically a quarter off, and too large for tin(II)."}, "notes": ["The parameters are for atoms at rest. Velocities are for the γ ray of 23.87 keV. The splitting has the sign of eQVzz, for the excited level's tabulated quadrupole moment Q of −132 mb (Stone, IAEA, INDC(NDS)-0833, 2021). A site's number counts its element's sites in the structure's order.", "The isomer shift is against CaSnO₃ or SnO₂, from the density at the nucleus by a straight line that is fitted to the measured shifts of 27 sites. How well it ranks similar crystals hasn't been tested.", "Spin–orbit coupling is left out, which can move the gradients at and beside Sn. In our tests it moved some heavy elements' by next to nothing, and Bi's in Bi₂Se₃ by over half."], "structure": {"cell": {"a": 4.42, "c": 11.303}, "sites": [["Sr", "2g", 0, 0.5, 0.2602], ["Sc", "1a", 0, 0, 0], ["Rh", "1c", 0.5, 0.5, 0.5], ["Rh", "1d", 0, 0, 0.5], ["Rh", "2g", 0, 0.5, 0.864], ["Sn", "1b", 0.5, 0.5, 0], ["Sn", "2g", 0, 0.5, 0.6245]], "relaxed_in": "r²SCAN", "starting_structure": "a calculated one from the Alexandria database"}, "values": {"sites": {"Sn1": {"isomer_shift_mm_per_s": 1.6, "quadrupole_splitting_mm_per_s": 0.09, "Vzz_1e21_V_per_m2": -1.07, "asymmetry": 0, "Vzz_axis": "along c"}, "Sn2": {"isomer_shift_mm_per_s": 1.73, "quadrupole_splitting_mm_per_s": 0.5, "Vzz_1e21_V_per_m2": -6.02, "asymmetry": 0.09, "Vzz_axis": "along c (towards a neighbouring Rh)"}}, "mean_isomer_shift_mm_per_s": 1.69}, "ground_state": {"method": "r²SCAN", "program": "dft", "energy_above_hull_meV_per_atom": 47, "magnetic_order": "none"}, "notes_on_the_results": {"notes": ["By Löwdin's projections, Sn1's valence shell holds 1.33 s and 2.92 p electrons, of which the p orbital along the axis of Vzz holds 0.99 electrons, and the two across it 0.97 each on average; Sn2's valence shell holds 1.31 s and 2.79 p electrons, of which the p orbital along the axis of Vzz holds 0.97 electrons, and the two across it 0.91 each on average. These counts move charge from anions to cations, so they compare only between sites with like neighbours, and to about 0.03 electron. In our tests an imbalance of under 0.2 electron followed the gradient poorly. In a few test crystals an s electron was worth about +3.6 mm/s of shift, and a p electron −0.4."]}, "run_times": {"this_property": ["r²SCAN single point with electric field gradients (10 atoms, 1,690 k-points): 30 s on 16 vCPUs (AMD EPYC).", "r²SCAN single point with electric field gradients (10 atoms, 800 k-points): 61 s on 4 vCPUs (AMD EPYC).", "r²SCAN single point (10 atoms, 384 k-points): 36 s on 4 vCPUs (AMD EPYC).", "Together these used 14 vCPU-minutes."]}}